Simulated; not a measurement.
{"formula": "V6WMo", "space_group": "Amm2", "property": "Bader charges", "method": {"name": "r²SCAN, with Bader's analysis of the density", "program": "our DFT code", "known_error": "In our tests on over 100 crystals, our DFT code's and VASP's mean charges of an element differed by 0.01 e in the median, and by about 0.3 e at most, in perchlorates, where our DFT code's match a calculation with all the electrons."}, "notes": ["Sites are numbered by element in the order of the structure's list, and are given only where an element's atoms differ by 0.05 e or more.", "A Bader charge is not an oxidation state: in a salt it's usually smaller, and in an alloy it also counts how the atoms share the space.", "Our own script averages the atoms' charges, and gives any maximum of the density on a bond between two like atoms of a non-metal or metalloid to those atoms.", "Electrons between the atoms, as in an electride, count as an atom's unless the density has a maximum there.", "The values leave out spin–orbit coupling."], "caution": "The crystal's structure or ground state is in some doubt; see the notes after the results.", "values": {"mean_charges_e": {"V": 0.37, "W": -1.31, "Mo": -0.92}, "charges_of_unlike_sites_e": {"V1": 0.27, "V2": 0.29, "V3": 0.42, "V4": 0.42}, "mean_basin_volumes_Å3": {"V": 12.0, "W": 20.8, "Mo": 18.8}}, "structure": {"cell": {"a": 4.302, "b": 6.065, "c": 8.538}, "sites": [["V", "2a", 0, 0, 0], ["V", "2b", 0.5, 0, 0.2397], ["V", "4d", 0, 0.2483, 0.7431], ["V", "4e", 0.5, 0.2496, 0.9942], ["W", "2a", 0, 0, 0.4894], ["Mo", "2b", 0.5, 0, 0.7464]], "relaxed_in": "r²SCAN", "starting_structure": "a calculated one from the Alexandria database"}, "ground_state": {"method": "r²SCAN", "program": "our DFT code", "energy_above_hull_meV_per_atom": 8, "magnetic_order": "antiferromagnetic"}, "notes_on_the_results": {"notes": ["The remaining notes are on the crystal's structure and ground state.", "DFT often gives a metal weak moments that the real one lacks, so this one's may not be real."]}, "run_times": {"this_property": ["Our DFT code, r²SCAN single point with Bader charges (16 atoms, 384 k-points, spin-polarised): 1.7 min on 16 vCPUs (AMD EPYC)."]}}